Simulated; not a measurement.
{"formula": "HfNTe", "space_group": "Pmmn", "property": "electric field gradients and quadrupole couplings", "method": {"name": "r²SCAN+rVV10", "program": "dft", "known_error": "In our tests on 74 crystals, 83 quadrupole couplings of various elements lay typically 10% from the measured ones, and within 25% four times in five, though small ones can be far off."}, "notes": ["The gradients are for atoms at rest. Vzz is the tensor's principal value of largest size. A coupling is the size of eQVzz/h, for the isotope's tabulated quadrupole moment Q (Stone, IAEA, INDC(NDS)-0833, 2021).", "Spin–orbit coupling is left out, which can move the gradients at and beside Hf and Te. In our tests it moved some heavy elements' by next to nothing, and Bi's in Bi₂Se₃ by over half."], "caution": "Some of these results are doubtful; see the notes after them.", "values": {"sites": {"Hf": {"Vzz_1e21_V_per_m2": 18.0, "asymmetry": 0.74, "isotope": "177Hf", "quadrupole_coupling_size_MHz": 1467, "highest_NQR_line_MHz": 296}, "N": {"Vzz_1e21_V_per_m2": 0.78, "asymmetry": 0.91, "Vzz_axis": "along c", "isotope": "14N", "quadrupole_coupling_size_MHz": 0.385, "highest_NQR_line_MHz": 0.376}, "Te": {"Vzz_1e21_V_per_m2": 45.8, "asymmetry": 0.81}}}, "structure": {"origin_choice": 2, "cell": {"a": 3.395, "b": 4.097, "c": 10.091}, "sites": [["Hf", "2a", 0.25, 0.25, 0.0878], ["N", "2b", 0.25, 0.75, 0.0327], ["Te", "2b", 0.25, 0.75, 0.6654]], "relaxed_in": "r²SCAN+rVV10", "starting_structure": "a calculated one from the Alexandria database"}, "ground_state": {"method": "r²SCAN+rVV10", "program": "dft", "energy_above_hull_meV_per_atom": 90, "magnetic_order": "none"}, "notes_on_the_results": {"notes": ["By Löwdin's projections, N's p orbital along the axis of Vzz holds 1.43 electrons, and the two across it 1.41 each on average. These counts move charge from anions to cations, so they compare only between sites with like neighbours, and to about 0.03 electron. In our tests an imbalance of under 0.2 electron followed the gradient poorly.", "At Hf and Te, a coarser mesh of k-points may change the gradient by up to a quarter, or by 0.04 × 10²¹ V/m² where it is small.", "Where the asymmetry is near 1, Vzz's sign and axis say little."]}, "run_times": {"this_property": ["r²SCAN+rVV10 single point with electric field gradients, 2 runs (6 atoms): 12 s (1,350 k-points) and 28 s (2,856 k-points) on 16 vCPUs (AMD EPYC).", "r²SCAN+rVV10 single point (6 atoms, 640 k-points): 27 s on 4 vCPUs (AMD EPYC).", "Together these used 12 vCPU-minutes."]}}